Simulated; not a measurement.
{"formula": "PaO2I", "space_group": "Cmcm", "property": "refractive index and optical absorption", "method": {"name": "r²SCAN+rVV10 by independent particles, moved to HSE06's gap, without excitons, local fields, phonons or spin–orbit coupling", "program": "dft", "known_error": "In our tests on 54 crystals with direct gaps over 1.2 eV, it missed the refractive index measured below the gap by 3% on average, while Abbe numbers were about a quarter too high, and absorption near the edge was often only half the measured."}, "notes": ["Local fields would lower the index and the absorption most for light polarised perpendicular to its layers. In our tests on four layered semiconductors, that index less the one within the layers was 0.2 to 0.6 too high, so a large birefringence may be half the real one, and a small one many times too small or of the wrong sign. If p, d or f levels of Pa and I form a band edge, spin–orbit coupling mixes them, which can brighten a weak or forbidden transition, though not one that parity forbids, and can shrink the spread between polarisations. r²SCAN+rVV10 misplaces the f levels of Pa, so the transitions from or to them are unreliable.", "The onsets share the error of HSE06's gap. In our three tests on gaps that end in an empty f level, HSE06 without spin–orbit coupling lay 0 to 1.1 eV above the measured optical gap.", "The remaining notes are on the crystal's structure and ground state.", "Few compounds of Pa have been made, so a missing competing phase is likelier than usual.", "Where empty 5f levels set the gap, that in r²SCAN+rVV10 can be far narrower than a hybrid functional's, and we haven't tested it against measurement.", "With spin–orbit coupling a gap in r²SCAN+rVV10 is usually too narrow, so it needn't be nearer the real one than the gap without."], "caution": "Some of these results are doubtful; see the notes after them.", "values": {"refractive_index_at_long_wavelengths": 2.22, "electronic_permittivity": 4.93, "refractive_index_at_589_nm": 2.36, "refractive_index_at_589_nm_by_polarisation": {"along a": 2.15, "along b": 2.44, "along c": 2.48}, "birefringence_at_long_wavelengths": 0.215, "birefringence_at_589_nm": 0.331, "abbe_number": 9.2, "onset_of_direct_absorption_at_1_per_μm_eV": 2.83, "onset_above_band_gap_eV": 0.11, "onset_of_direct_absorption_at_10_per_μm_eV": 3.16, "direct_absorption_at_589_nm_per_μm": 0, "efficiency_of_an_ideal_solar_cell_0.5_μm_thick_by_direct_absorption_percent": 5.9}, "structure": {"cell": {"a": 4.172, "b": 22.058, "c": 4.097}, "sites": [["Pa", "4c", 0, 0.0707, 0.25], ["O", "4c", 0, 0.5712, 0.25], ["O", "4c", 0, 0.9666, 0.25], ["I", "4c", 0, 0.8186, 0.25]], "relaxed_in": "r²SCAN+rVV10", "starting_structure": "a guess, made by putting other elements into another crystal's structure, and relaxing or resizing it with learned potentials"}, "ground_state": {"method": "r²SCAN+rVV10", "program": "dft", "energy_above_hull_meV_per_atom": 0, "magnetic_order": "none"}, "notes_on_the_results": {"notes": ["Every transition is moved up by 0.93 eV, which makes the least direct gap 2.80 eV, as in HSE06. The band gap in HSE06 is 2.72 eV, and without phonons nothing is absorbed between the two.", "The transition across r²SCAN+rVV10's least direct gap, at Γ, is forbidden or nearly so: its Kane energy 2|p|²/m is under 0.01 eV. The first transition at that point whose mean Kane energy is 1 eV or more lies 0.46 eV higher.", "Some polarisation reaches 1 per μm at 2.80 eV, and at 3.21 eV all of them do, a spread of 0.40 eV. By axis, it is first reached at 3.21 eV along a, 2.84 eV along b and 2.80 eV along c.", "Up to 10 eV, the mean ε₂, smoothed by 0.1 eV, has peaks of 3.8 at 3.8 eV, 3.3 at 5.5 eV and 7.0 at 8.1 eV.", "Sunlight (AM1.5G) offers 3.8 mA/cm² above the band gap of 2.72 eV, of which a film 500 nm thick on a mirror, with no reflection at its front, absorbs 2.7 by direct transitions. With only the radiative loss of a perfect absorber with that gap, a film's efficiency would be 5.9%.", "Spin–orbit coupling, which is left out, narrows the least direct gap by 0.22 eV, and may move the onsets by as much. The Abbe number would be lower, with the edge so near to blue light."]}, "run_times": {"this_property": ["HSE06 single point with band energies (8 atoms, 60 k-points, bands at 6 k-points): 83 s on 16 vCPUs (AMD EPYC).", "r²SCAN+rVV10 single point with independent-particle optics (8 atoms, 96 k-points, 48-point k-mesh for the optics, 102 bands, k·p interpolation between the k-points): 74 s on 4 vCPUs (Intel Xeon).", "r²SCAN+rVV10 single point with independent-particle optics (8 atoms, 96 k-points, 1 k-point for the optics, 39 empty bands): 25 s on 4 vCPUs (Intel Xeon).", "Together these used 29 vCPU-minutes."]}}